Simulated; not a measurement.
{"formula": "PbSnF6", "space_group": "R-3", "property": "Mössbauer parameters", "of": {"nucleus": "119Sn"}, "method": {"name": "r²SCAN", "program": "dft", "known_error": "In our tests its isomer shifts missed 27 measured ones by 0.12 mm/s on average, and its splittings were typically a quarter off, and too large for tin(II)."}, "notes": ["The parameters are for atoms at rest. Velocities are for the γ ray of 23.87 keV. The splitting has the sign of eQVzz, for the excited level's tabulated quadrupole moment Q of −132 mb (Stone, IAEA, INDC(NDS)-0833, 2021).", "The isomer shift is against CaSnO₃ or SnO₂, from the density at the nucleus by a straight line that is fitted to the measured shifts of 27 sites. How well it ranks similar crystals hasn't been tested.", "Spin–orbit coupling is left out, which can move the gradients at and beside Pb and Sn. In our tests it moved some heavy elements' by next to nothing, and Bi's in Bi₂Se₃ by over half.", "The remaining notes are on the crystal's structure and ground state.", "Without spin–orbit coupling, the gap in r²SCAN of a halide of Tl or Pb is typically about 10% too narrow.", "With spin–orbit coupling a gap in r²SCAN is usually too narrow, so it needn't be nearer the real one than the gap without."], "caution": "The crystal's structure or ground state is in some doubt; see the notes after the results.", "values": {"sites": {"Sn": {"isomer_shift_mm_per_s": -0.28, "quadrupole_splitting_mm_per_s": 0.12, "Vzz_1e21_V_per_m2": -1.47, "asymmetry": 0, "Vzz_axis": "along c"}}}, "structure": {"cell": {"a": 5.508, "c": 15.808}, "sites": [["Pb", "3a", 0, 0, 0], ["Sn", "3b", 0, 0, 0.5], ["F", "18f", 0.0435, 0.3753, 0.2399]], "relaxed_in": "r²SCAN", "starting_structure": "a calculated one, made by putting other elements into a structure from the Materials Project or the Crystallography Open Database and relaxing it with the learned potential PET-OMat"}, "ground_state": {"method": "r²SCAN", "program": "dft", "energy_above_hull_meV_per_atom": 16, "magnetic_order": "none"}, "notes_on_the_results": {"notes": ["By Löwdin's projections, Sn's valence shell holds 0.72 s and 1.21 p electrons, of which the p orbital along the axis of Vzz holds 0.41 electrons, and the two across it 0.40 each on average. These counts move charge from anions to cations, so they compare only between sites with like neighbours, and to about 0.03 electron. In our tests an imbalance of under 0.2 electron followed the gradient poorly. In a few test crystals an s electron was worth about +3.6 mm/s of shift, and a p electron −0.4.", "The remaining notes are on the crystal's structure and ground state.", "The crystal lies 16 meV per atom above another structure of this formula, one from our own calculations in space group P-1."]}, "run_times": {"this_property": ["r²SCAN single point with electric field gradients (8 atoms, 320 k-points): 7 s on 4 vCPUs (Intel Xeon).", "r²SCAN single point (8 atoms, 320 k-points): 9 s on 4 vCPUs (Intel Xeon).", "Together these used 64 vCPU-seconds."]}}